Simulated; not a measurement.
{"formula": "Al4B6O15", "space_group": "R3", "property": "point defect", "of": {"defect": "interstitial H"}, "method": {"name": "r²SCAN supercell at one k-point, searched from several starting structures in PBEsol, corrected for its size, and set against HSE06's band edges", "program": "VASP 6.6.1, with our DFT code for the band edges and the permittivity, and pydefect 0.10.1 for the correction", "known_error": "Hydrogen's levels were 0.07 eV from measured ones on average in eight semiconductors, though in wide gaps it came out deep where a shallow state is also seen; formation energies were 0.5 eV off for Schottky and Frenkel pairs, nearly all in halides, and a like calculation of neutral oxygen vacancies was 0.8 eV off."}, "notes": ["Charges from +1 to −1 were calculated, in a supercell of 100 atoms whose images lie 10.9 Å apart. There, at one mean-value k-point, away from Γ, VASP relaxed eleven defect structures with PBEsol, and then, with r²SCAN, the best at each charge that the defect held. A relaxation stops, often at its first step in the second functional, once it is predicted to gain under 4 meV more in the first or 8 meV in the second, and that gain is counted. One that runs out of steps may have up to 50 meV left. The size correction (after Kumagai and Oba) uses a static permittivity of 5.2 to 6.0 by axis.", "Only its likeliest places were calculated, so a lower one may have been missed. Only the nearest neighbours are listed, so longer bonds may be left out. HSE06 often makes so wide a gap too narrow, by a few tenths of an eV or, in the widest, by over 2 eV, so levels may lie further from one edge or both than is given, and one just inside the true gap may be missed. The edges' error also passes into the formation energies of charged states, and of those with a shallow or localised carrier.", "The remaining notes are on the crystal's structure and ground state.", "The gap in r²SCAN is typically 20 to 30% too narrow, by our tests."], "structure": {"cell": {"a": 11.44, "c": 6.48}, "sites": [["Al", "3a", 0, 0, 0], ["Al", "9b", 0.0243, 0.7675, 0.0578], ["B", "9b", 0.185, 0.0422, 0.3136], ["B", "9b", 0.1968, 0.1356, 0.6579], ["O", "9b", 0.0578, 0.155, 0.1805], ["O", "9b", 0.0702, 0.6844, 0.2594], ["O", "9b", 0.1549, 0.1176, 0.8594], ["O", "9b", 0.1622, 0.0274, 0.5254], ["O", "9b", 0.1748, 0.7979, 0.8999]], "relaxed_in": "r²SCAN", "starting_structure": "a calculated one from the Materials Project"}, "values": {"host_band_gap_eV": 7.76, "stable_charges": [1, -1], "transition_levels": [{"charges": "+1/-1", "above_valence_band_eV": 3.92, "below_conduction_band_eV": 3.84}], "formation_energy_with_fermi_level_at_valence_band_top_eV": {"+1": -2.02, "-1": 5.83}, "formation_energy_with_fermi_level_in_mid_gap_eV": 1.86, "growth_for_these_energies": {"favours_the_defect": "most", "chemical_potentials_from_elements_at_0_K_eV": {"H": -0.71}, "in_equilibrium_with": ["H₂ gas at 1000 K and 1 bar"]}}, "ground_state": {"method": "r²SCAN", "program": "our DFT code", "energy_above_hull_meV_per_atom": 0, "magnetic_order": "none"}, "notes_on_the_results": {"notes": ["Aligned by the mean electrostatic potential, HSE06's valence-band top lies 0.90 eV below r²SCAN's, and its conduction-band bottom 0.27 eV above r²SCAN's, whose gap is 6.59 eV with the supercell's settings. Unless it is said below, a deep level stays put while those edges move, so its depth changes by that edge's shift.", "The level (+1/−1) takes more than one electron at once (negative U), and there the charge 0 lies 1.19 eV higher.", "At a charge of +1, it has 1 O at 0.99 Å. At a charge of −1, it has 1 B at 1.22 Å.", "With the Fermi level at the valence-band top, the formation energy is 3.09 eV at a charge of 0. By these runs that charge is never stable.", "H₂ is taken as no richer than at 1000 K and 1 bar, and all else is at 0 K. Steam and hydrogen's other gaseous compounds are counted only as solids at 0 K, so in a crystal that hydrogen reduces easily the true formation energy is higher. With the Fermi level less than 2.02 eV above the valence-band top, or less than 1.93 eV below the conduction-band bottom, its energy is below zero, so it would form until it had pushed the Fermi level back."]}, "run_times": {"this_property": ["Our DFT code, r²SCAN single point (25 atoms, 54 k-points): 15 s on 4 vCPUs (AMD EPYC).", "Our DFT code, HSE06 single point (25 atoms, 3×3×3 k-mesh): 25 s on 16 vCPUs (AMD EPYC).", "Our DFT code, r²SCAN single point with band energies (25 atoms, 80 k-points, bands at 4 k-points): 16 s on 4 vCPUs (AMD EPYC).", "Our DFT code, r²SCAN DFPT Γ-point phonons, permittivity and Born charges with their ground state (25 atoms, 54 k-points, further k-points of its own for the field's response): 46 s on 16 vCPUs (AMD EPYC).", "pydefect, finite-size charge corrections, 11 runs: 2 s each on 4 vCPUs, summing to 22 s.", "Its runs, timed or not, include those on the perfect crystal, and any on an element, but not those behind its hull of competing phases."]}}